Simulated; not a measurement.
{"formula": "FeCo3", "space_group": "Fm-3m", "property": "pair of antisites", "of": {"defect": "Co and Fe on each other's sites", "charge": 0}, "method": {"name": "r²SCAN supercell, relaxed in a fixed cell", "program": "dft", "known_error": "It wasn't checked against measurement; in seven tests a larger cell changed it by up to 0.34 eV, and may change it by more where the two atoms aren't neighbours or leave their sites."}, "notes": ["Those differ slightly, which adds to the error of any difference between the runs, and can by itself fail a check.", "Two nearby atoms of unlike elements, from among Co and Fe, were exchanged in a ferromagnetic supercell of 64 atoms that repeats every 9.8 Å, and all atoms were relaxed in the fixed cell.", "An element's sites are numbered in the order in which the structure lists them.", "The remaining notes are on the crystal's structure and ground state.", "r²SCAN puts the magnetic metals Cr, Fe and Co too low in energy beside many of their compounds, so one that has been made can seem unstable, most of all where that element is among its competing phases.", "r²SCAN can give a metal moments that are too large, or that the real one lacks, and can choose the wrong order."], "structure": {"cell": {"a": 5.634}, "sites": [["Fe", "4a", 0, 0, 0], ["Co", "4b", 0.5, 0.5, 0.5], ["Co", "8c", 0.25, 0.25, 0.25]], "relaxed_in": "r²SCAN", "starting_structure": "an ordered model of a disordered alloy, made by putting other elements into a structure from the Materials Project or the Crystallography Open Database and relaxing it with the learned potential PET-OMat"}, "values": {"energy_to_exchange_two_nearby_atoms_eV": -0.24}, "ground_state": {"method": "r²SCAN", "program": "dft", "energy_above_hull_meV_per_atom": 29, "magnetic_order": "ferromagnetic"}, "notes_on_the_results": {"notes": ["The cheapest pair is Co1–Fe (2.82 Å), whose exchange takes −0.24 eV. Since that is below zero, the crystal is lower with some atoms exchanged than in this order.", "The mean distance to the atoms that were nearest to each site goes from 2.44 to 2.44 Å with Fe on Co1's site (8 Co) and from 2.44 to 2.45 Å with Co on Fe's site (8 Co).", "The exchanged atoms' moments: Fe +3.0 μB, against +3.0 on its own site; Co +2.0 μB, against +2.1 on its own site. Each is counted in a sphere whose size follows the atom's shortest bond, so part of a change can come from that.", "A learned potential (PET-OMat) gave DFT its first guesses, and found no other low minimum by pushing the atoms around this pair, leaving aside any in which it goes back. Also relaxed: Co2–Fe (2.44 Å), 0.28 eV higher."]}, "run_times": {"this_property": ["The learned potential PET-OMat, relaxations of a supercell with an antisite pair (64 atoms, 2 defect positions): 20 s on 16 vCPUs (AMD EPYC).", "r²SCAN relaxation in a fixed cell, 3 runs (64 atoms, 3×3×3 k-mesh, spin-polarised): from 78 s (3 steps) to 1.9 min (4 steps) on 16 vCPUs (AMD EPYC), summing to 4.8 min.", "r²SCAN single point, with its SCF unconverged, 3 runs (64 atoms, 3×3×3 k-mesh, spin-polarised): 16 to 19 min each on 16 vCPUs (AMD EPYC), summing to 54 min.", "r²SCAN single point, 3 runs (64 atoms, 3×3×3 k-mesh, spin-polarised): 20 to 25 min each on 32 vCPUs (AMD EPYC), summing to 65 min.", "r²SCAN single point, 2 runs (64 atoms, spin-polarised): 2.1 min (3×3×3 k-mesh) and 6.8 min (6×6×6 k-mesh) on 16 vCPUs.", "r²SCAN single point, 2 runs (4 atoms, spin-polarised): 5 s (432 k-points) and 10 s (3,456 k-points) on 4 vCPUs (AMD EPYC).", "Together these used 53 vCPU-hours.", "Its runs, timed or not, include those on the perfect crystal."]}}